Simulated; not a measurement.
{"formula": "Rb2Hg2PdBr2Cl6", "space_group": "C2/m", "property": "Bader charges", "method": {"name": "r²SCAN+rVV10, with Bader's analysis of the density", "program": "our DFT code", "known_error": "In our tests on over 100 crystals, our DFT code's and VASP's mean charges of an element differed by 0.01 e in the median, and by about 0.3 e at most, in perchlorates, where our DFT code's match a calculation with all the electrons."}, "notes": ["Sites are numbered by element in the order of the structure's list, and are given only where an element's atoms differ by 0.05 e or more.", "A Bader charge is not an oxidation state: in a salt it's usually smaller, and in an alloy it also counts how the atoms share the space.", "Our own script averages the atoms' charges, and gives any maximum of the density on a bond between two like atoms of a non-metal or metalloid to those atoms.", "The values leave out spin–orbit coupling.", "The remaining notes are on the crystal's structure and ground state.", "In our tests on compounds of Rh, Ir, Pd, Pt or Au with oxygen or a halogen, the gap in r²SCAN+rVV10 was typically 30 to 50% narrower than HSE06's, which may itself be too wide."], "values": {"mean_charges_e": {"Rb": 0.87, "Hg": 0.82, "Pd": 0.65, "Br": -0.4, "Cl": -0.54}, "charges_of_unlike_sites_e": {"Cl1": -0.49, "Cl2": -0.56}, "mean_basin_volumes_Å3": {"Rb": 26.8, "Hg": 22.6, "Pd": 19.0, "Br": 34.8, "Cl": 29.1}}, "structure": {"cell": {"a": 11.573, "b": 6.724, "c": 9.838, "beta": 108.91}, "sites": [["Rb", "4i", 0.3901, 0, 0.1601], ["Hg", "4i", 0.1287, 0, 0.3986], ["Pd", "2a", 0, 0, 0], ["Br", "4i", 0.353, 0, 0.5056], ["Cl", "4i", 0.0863, 0, 0.694], ["Cl", "8j", 0.1305, 0.2402, 0.1351]], "relaxed_in": "r²SCAN+rVV10", "starting_structure": "a calculated one from the Open Quantum Materials Database"}, "ground_state": {"method": "r²SCAN+rVV10", "program": "our DFT code", "energy_above_hull_meV_per_atom": 0, "magnetic_order": "none"}, "run_times": {"this_property": ["Our DFT code, r²SCAN+rVV10 single point with Bader charges (13 atoms, 120 k-points): 16 s on 16 vCPUs (Intel Xeon)."]}}